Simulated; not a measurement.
{"material": "amorphous SiO₂/largely crystalline HfO₂ with an oxide layer of Pa, at 3.6×10¹⁴ cations/cm²", "family": "thinner and thicker dipole layers between amorphous silica and largely crystalline hafnia", "design": {"dopant": "Pa", "codopant": null, "share": 50, "cations": 4}, "added_cations_1e14_per_cm2": {"Pa": 3.63}, "method": "Learned potentials made this structure. NEP89 quenched the two films, and PET-MAD relaxed them, and then, with every mass set to 25 u, melted the middle of the stack at 5000 K, held it at 3200 K for 4.5 ps, cooled it to 1400 K in 9 ps and then to 100 K, and relaxed it. r²SCAN at 500 eV (PAW, Γ point, dipole correction) then relaxed it for up to 12 steps, towards 0.12 eV/Å. Atoms tagged 0 stayed where the potentials put them, and those tagged 2 moved as one body. The undoped stacks' and crystalline oxides' values were calculated beforehand in the DFT code, with the same PAW files. A threshold shift is the vacuum step of a blank, which is the same stack with a layer of HfO₂, less this stack's. The blank's layer has as many cations as this one. What HSE06 adds to the blank is taken from a blank with eight. No cell was tested for whether bonds still join the silica to the hafnia.", "check_against_measurements": "At this dose the method failed its check. With La, Al and Y, mean shifts from the blank were 0.165 V off, where predicting no shift gives 0.166, though the three came out in the measured order. From the stack with no layer, which wasn't the check's zero, they were 0.05 V off. The measured values were interpolated or scaled from other doses, and the other elements and quantities are unchecked at this one. No measured shift was compared for Pa.", "limits": "There is no silicon channel, gate metal or fixed charge, and the layer was put at the interface by hand. The potentials have no explicit long-range electrostatics. PET-MAD's energies favour large dipoles more than r²SCAN's do, so it probably exaggerates differences between layers. The slab's free faces can set its gap. The melt's height is fixed by an assumed volume for each oxide, which the added thickness mostly repeats.", "note": "This is one small glass. Its step scatters from glass to glass by 0.6 to 1.2 V, depending on the layer, so only the mean of many is a prediction. A state's shares are as the DFT code divides it among the atoms, and another division would give other shares.", "zero_of_the_shifts": "The blank only adds HfO₂ to HfO₂, which should shift nothing, yet its vacuum step lies 0.21 ± 0.05 V from that of the stack with no layer, for an unknown cause. So the zero of these shifts is unsure by about that much, and those from the blank were mostly more negative than the measured ones.", "threshold_shift_of_all_cells_V": {"mean": -0.233, "standard_error": 0.067, "cells": 126, "mean_from_the_stack_with_no_layer": -0.027}, "r2SCAN": {"vacuum_step_hafnia_less_silica_eV": -1.525, "slab_gap_eV": 3.393, "highest_filled_state_shares": {"O": 0.9, "Si": 0.01, "Hf": 0.02, "Pa": 0.08}, "lowest_empty_state_shares": {"O": 0.11, "Si": 0.0, "Hf": 0.01, "Pa": 0.87}, "threshold_shift_V": 0.353, "largest_force_left_eV_per_angstrom": 0.198, "dopants": {"Pa": {"effective_coordination_number": 5.62, "oxygen_bond_angstrom": 2.183, "share_of_its_oxygens_on_Si": 0.27, "share_of_its_oxygens_on_Hf": 0.82}}, "Si_O_Si_bridges": 43, "oxygens_on_one_Si": 10, "O_O_bonds": 0}, "structure_from_the_learned_potentials": {"cell_angstrom": [10.5, 10.5, 28.0], "elements": "O Si O Si O O O Si O O Si Si O O Si Si O Si O Si O O O O O O Si O O Si Si O Si O O O O O O O O O Si O Si Si Si Si O O O O O O O O Si Si O O O O Si Si O O Si O O O O Si O O Hf O Hf O O O O O O O Hf Hf O Hf O O O O O O O O O O O Hf O Hf O O O Hf Hf O Hf O Hf O O O O Hf O O O O O Hf Hf Hf O Hf O Hf O O O O O Hf Hf O Hf Hf Hf O Hf O Hf O Pa O O O O O O Pa Pa O Pa O O O", "tags": "10011010111001110001011000111001110010000001100101111000100010110011111012112111111111122212211122222221211122212221212122211111222121122221112211111111111111", "positions_angstrom": [[8.037, 0.436, 14.755], [8.084, 5.656, 6.516], [2.458, 1.23, 7.712], [2.306, 0.741, 11.427], [3.961, 6.078, 9.845], [4.621, 7.228, 5.421], [2.56, 3.146, 9.725], [8.967, 0.831, 7.101], [3.673, 7.359, 12.13], [5.544, 8.114, 10.333], [3.011, 3.41, 11.264], [7.81, 8.662, 6.718], [7.625, 8.585, 8.351], [8.534, 7.274, 10.465], [2.967, 6.327, 11.125], [6.491, 9.096, 9.455], [8.011, 5.58, 8.145], [2.859, 3.557, 5.683], [8.404, 7.239, 6.189], [8.597, 9.182, 18.273], [5.014, 1.647, 7.159], [7.441, 9.693, 10.634], [9.747, 3.489, 12.87], [6.356, 9.006, 6.086], [0.539, 3.223, 7.881], [4.599, 8.04, 7.885], [6.001, 2.542, 11.22], [9.158, 4.747, 10.422], [5.348, 9.301, 12.716], [5.016, 5.669, 5.835], [3.93, 6.607, 8.311], [6.084, 1.31, 12.271], [1.215, 7.393, 9.1], [2.562, 4.89, 11.744], [9.648, 1.973, 6.152], [4.716, 5.544, 7.413], [1.294, 0.792, 10.148], [10.43, 6.488, 8.869], [6.643, 5.344, 5.751], [5.637, 10.237, 8.674], [2.336, 6.854, 8.069], [2.965, 3.714, 7.295], [6.07, 1.26, 8.306], [7.295, 3.407, 11.628], [5.205, 7.888, 11.934], [10.417, 3.417, 6.362], [4.815, 8.59, 6.355], [8.6, 8.728, 11.235], [9.85, 0.458, 8.395], [9.95, 9.573, 10.845], [6.745, 5.358, 16.924], [2.233, 2.24, 12.099], [1.644, 7.108, 10.633], [3.967, 4.629, 5.088], [7.546, 1.38, 7.659], [0.984, 8.976, 8.96], [4.835, 0.334, 12.625], [3.644, 0.997, 6.57], [3.87, 9.921, 6.14], [9.304, 4.615, 6.131], [4.62, 3.365, 11.452], [1.226, 3.705, 5.38], [8.975, 6.042, 9.449], [8.654, 4.231, 11.886], [8.76, 9.914, 6.313], [3.258, 1.998, 5.324], [0.217, 10.241, 9.556], [5.016, 0.086, 18.517], [6.057, 2.159, 9.642], [3.187, 4.86, 17.038], [10.495, 0.583, 13.496], [2.073, 2.758, 8.247], [4.079, 0.787, 13.989], [3.167, 9.098, 21.09], [8.278, 3.837, 17.413], [2.477, 10.392, 17.432], [1.415, 7.984, 21.375], [10.155, 9.767, 18.105], [5.213, 4.413, 15.041], [4.86, 2.538, 19.301], [9.319, 1.861, 16.921], [3.554, 2.266, 16.942], [8.554, 3.931, 15.345], [1.363, 2.071, 18.912], [3.278, 6.286, 18.728], [1.567, 3.682, 16.978], [1.243, 1.945, 15.646], [10.166, 0.071, 22.478], [8.414, 4.168, 22.904], [4.913, 4.168, 22.912], [8.104, 0.047, 18.999], [8.417, 1.362, 22.853], [1.417, 9.422, 22.902], [4.981, 7.622, 19.261], [10.031, 8.981, 15.341], [6.259, 7.836, 14.985], [10.164, 9.098, 21.089], [8.414, 9.42, 22.904], [4.915, 6.611, 22.855], [3.166, 5.318, 22.48], [10.162, 1.321, 20.894], [3.167, 0.067, 22.481], [1.412, 6.612, 22.847], [1.667, 5.022, 18.989], [1.411, 1.364, 22.851], [9.958, 1.29, 18.709], [10.379, 5.915, 18.879], [1.434, 7.656, 19.24], [6.665, 0.069, 22.48], [3.168, 3.848, 21.089], [8.413, 2.733, 21.378], [8.406, 2.56, 19.246], [6.661, 3.849, 21.091], [3.167, 1.321, 20.898], [4.916, 9.419, 22.908], [3.377, 1.185, 18.748], [6.66, 6.572, 20.898], [8.604, 6.747, 15.045], [6.663, 9.1, 21.088], [3.049, 7.456, 17.123], [10.165, 6.57, 20.894], [8.414, 7.984, 21.378], [6.664, 5.317, 22.482], [8.002, 8.878, 14.978], [0.618, 6.884, 13.554], [2.809, 0.773, 15.532], [10.494, 6.875, 17.157], [9.954, 5.431, 14.288], [1.418, 4.17, 22.904], [3.166, 6.572, 20.897], [4.918, 1.362, 22.857], [0.826, 4.506, 15.366], [8.416, 6.609, 22.848], [4.996, 3.983, 16.973], [6.595, 6.466, 18.754], [10.166, 3.846, 21.089], [4.915, 7.981, 21.379], [1.417, 2.732, 21.377], [10.166, 5.318, 22.477], [8.336, 5.307, 18.91], [6.491, 1.311, 18.801], [8.394, 7.884, 19.234], [4.914, 2.731, 21.381], [6.664, 1.323, 20.897], [6.626, 5.887, 14.482], [8.661, 8.654, 12.854], [7.751, 8.849, 16.977], [6.575, 2.622, 17.259], [8.376, 5.473, 12.879], [3.914, 0.518, 11.247], [1.946, 9.89, 12.207], [0.556, 8.97, 13.47], [1.316, 8.505, 17.069], [10.243, 4.127, 17.78], [9.496, 1.914, 14.667], [2.094, 9.449, 15.051], [5.054, 5.149, 18.737], [6.093, 6.709, 12.534]]}, "structure_after_r2SCAN": {"cell_angstrom": [10.5, 10.5, 28.0], "elements": "O Si O Si O O O Si O O Si Si O O Si Si O Si O Si O O O O O O Si O O Si Si O Si O O O O O O O O O Si O Si Si Si Si O O O O O O O O Si Si O O O O Si Si O O Si O O O O Si O O Hf O Hf O O O O O O O Hf Hf O Hf O O O O O O O O O O O Hf O Hf O O O Hf Hf O Hf O Hf O O O O Hf O O O O O Hf Hf Hf O Hf O Hf O O O O O Hf Hf O Hf Hf Hf O Hf O Hf O Pa O O O O O O Pa Pa O Pa O O O", "tags": "10011010111001110001011000111001110010000001100101111000100010110011111012112111111111122212211122222221211122212221212122211111222121122221112211111111111111", "positions_angstrom": [[8.098, 0.394, 14.38], [8.084, 5.656, 6.516], [2.458, 1.23, 7.712], [2.35, 0.707, 11.357], [3.945, 6.037, 9.831], [4.621, 7.228, 5.421], [2.508, 3.15, 9.728], [8.967, 0.831, 7.101], [3.776, 7.264, 12.131], [5.529, 8.079, 10.248], [2.954, 3.401, 11.263], [7.81, 8.662, 6.718], [7.625, 8.585, 8.351], [8.52, 7.239, 10.415], [2.98, 6.296, 11.124], [6.482, 9.087, 9.425], [8.011, 5.58, 8.145], [2.859, 3.557, 5.683], [8.404, 7.239, 6.189], [8.546, 9.179, 18.026], [5.014, 1.647, 7.159], [7.426, 9.673, 10.617], [9.45, 2.909, 12.49], [6.356, 9.006, 6.086], [0.539, 3.223, 7.881], [4.599, 8.04, 7.885], [5.972, 2.653, 11.173], [9.17, 4.698, 10.377], [5.414, 9.307, 12.569], [5.016, 5.669, 5.835], [3.93, 6.607, 8.311], [6.104, 1.382, 12.181], [1.22, 7.391, 9.104], [2.499, 4.879, 11.742], [9.648, 1.973, 6.152], [4.716, 5.544, 7.413], [1.288, 0.803, 10.122], [10.43, 6.488, 8.869], [6.643, 5.344, 5.751], [5.637, 10.237, 8.674], [2.336, 6.854, 8.069], [2.965, 3.714, 7.295], [6.07, 1.26, 8.306], [7.099, 3.721, 11.615], [5.276, 7.848, 11.855], [10.417, 3.417, 6.362], [4.815, 8.59, 6.355], [8.588, 8.69, 11.151], [9.85, 0.458, 8.395], [9.948, 9.548, 10.811], [6.636, 5.257, 16.628], [2.24, 2.184, 12.09], [1.669, 7.127, 10.648], [3.967, 4.629, 5.088], [7.546, 1.38, 7.659], [0.984, 8.976, 8.96], [4.891, 0.342, 12.475], [3.644, 0.997, 6.57], [3.87, 9.921, 6.14], [9.304, 4.615, 6.131], [4.553, 3.386, 11.405], [1.226, 3.705, 5.38], [8.983, 6.004, 9.431], [8.658, 4.149, 11.826], [8.76, 9.914, 6.313], [3.258, 1.998, 5.324], [0.224, 10.247, 9.536], [4.98, -0.065, 18.187], [6.08, 2.211, 9.613], [3.098, 4.741, 16.711], [10.67, 0.466, 13.358], [2.073, 2.758, 8.247], [4.096, 0.717, 13.839], [3.076, 8.966, 20.738], [8.16, 3.712, 17.119], [2.434, 10.228, 17.154], [1.323, 7.851, 21.023], [10.122, 9.684, 17.824], [5.196, 4.381, 14.713], [4.81, 2.375, 18.964], [9.086, 1.715, 16.608], [3.471, 2.15, 16.656], [8.548, 3.972, 15.147], [1.334, 1.955, 18.605], [3.193, 6.145, 18.376], [1.534, 3.481, 16.791], [1.108, 1.693, 15.574], [10.074, -0.062, 22.126], [8.322, 4.036, 22.552], [4.821, 4.035, 22.559], [8.123, -0.017, 18.878], [8.325, 1.23, 22.501], [1.326, 9.29, 22.55], [4.881, 7.49, 18.91], [10.024, 8.905, 15.177], [6.214, 7.749, 14.767], [10.073, 8.966, 20.736], [8.322, 9.288, 22.552], [4.823, 6.478, 22.502], [3.075, 5.186, 22.128], [10.07, 1.188, 20.541], [3.076, -0.065, 22.128], [1.32, 6.48, 22.495], [1.602, 4.837, 18.679], [1.319, 1.231, 22.498], [9.887, 1.245, 18.359], [10.319, 5.734, 18.525], [1.252, 7.471, 18.823], [6.574, -0.064, 22.128], [3.076, 3.716, 20.737], [8.322, 2.6, 21.026], [8.288, 2.463, 18.925], [6.57, 3.717, 20.738], [3.075, 1.189, 20.546], [4.824, 9.287, 22.555], [3.341, 1.018, 18.444], [6.568, 6.44, 20.546], [8.459, 6.807, 15.031], [6.571, 8.967, 20.736], [2.945, 7.347, 16.799], [10.073, 6.438, 20.542], [8.322, 7.851, 21.026], [6.572, 5.185, 22.13], [7.924, 8.869, 14.776], [0.782, 6.885, 13.69], [2.734, 0.636, 15.299], [10.537, 6.446, 16.624], [10.067, 5.619, 14.6], [1.326, 4.038, 22.552], [3.075, 6.439, 20.544], [4.827, 1.23, 22.504], [0.764, 4.115, 15.078], [8.325, 6.477, 22.496], [4.915, 3.885, 16.609], [6.49, 6.342, 18.431], [10.074, 3.714, 20.737], [4.823, 7.849, 21.027], [1.325, 2.6, 21.024], [10.074, 5.186, 22.125], [8.275, 5.218, 18.565], [6.447, 1.162, 18.45], [8.312, 7.79, 18.836], [4.822, 2.599, 21.028], [6.572, 1.191, 20.544], [6.702, 5.806, 14.272], [8.706, 8.555, 12.755], [7.638, 9.139, 16.728], [6.458, 2.517, 16.928], [8.754, 5.349, 12.93], [3.959, 0.554, 11.113], [2.072, 9.799, 12.064], [0.552, 8.915, 13.215], [1.226, 8.377, 16.691], [10.161, 3.854, 17.571], [9.539, 1.869, 14.408], [2.053, 9.302, 14.818], [4.954, 5.016, 18.416], [6.281, 6.708, 12.353]]}, "run_times": ["melt and quench of 2 cells with the learned potential PET-MAD, 64 runs (158 atoms): 2,570 to 5,644 s each on 4 vCPUs (AMD EPYC, Intel Xeon).", "r²SCAN relaxation, 128 runs (158 atoms): 248 to 4,506 s each on 16 vCPUs (AMD EPYC, Intel Xeon).", "HSE06 single point, 4 runs (158 atoms): 393 to 903 s each on 16 vCPUs (AMD EPYC, Intel Xeon)."]}